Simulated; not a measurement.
{"material": "amorphous Fe₈₃P₁₂Mo₅", "nominal_atomic_percent": {"Fe": 83.0, "Mo": 5.0, "P": 12.0}, "how_its_cells_were_made": "The learned potential PET-OMat-S 1.0 cooled 4 melts of about 100 atoms (starting temperature 1500 to 1600 K) at 17 to 18 K/ps, with its pressure corrected to DFT's, to 45% of their starting temperature, and then to 300 K in a few ps. VASP, in r²SCAN at one k-point, with collinear spin from a ferromagnetic start, then relaxed each glass's atoms and volume at 0 K. So fast a quench leaves more disorder than a real glass has, and the composition may really crystallise or unmix.", "cell": "Number 2 of 4. One cell's values scatter about the glass's.", "atoms_in_the_cell": {"Fe": 83, "Mo": 5, "P": 12}, "structure": {"method": "A learned potential's quench, relaxed in r²SCAN by VASP.", "cubic_cell_side_angstrom": 10.671, "positions_angstrom": {"Fe": [[8.45, 6.71, 4.32], [9.72, 6.11, 2.15], [0.8, 0.39, 10.11], [6.68, 2.75, 9.4], [4.54, 7.28, 2.71], [3.21, 10.56, 9.96], [7.82, 6.6, 0.46], [6.31, 4.55, 0.69], [6.31, 0.52, 3.21], [0.95, 2.91, 4.19], [7.55, 4.57, 4.87], [0.0, 9.73, 3.05], [4.1, 9.07, 0.96], [1.1, 5.26, 5.83], [2.38, 8.43, 3.46], [9.51, 4.91, 0.02], [3.2, 6.63, 9.61], [2.44, 3.4, 1.93], [10.25, 7.63, 6.75], [8.87, 6.65, 8.6], [4.23, 0.79, 1.66], [7.57, 7.18, 6.48], [1.59, 5.65, 3.12], [3.84, 5.28, 1.05], [10.15, 9.63, 0.61], [8.77, 2.37, 3.4], [5.96, 9.29, 6.44], [3.06, 4.98, 7.48], [6.53, 7.19, 8.77], [6.5, 2.39, 1.75], [9.96, 4.69, 4.21], [3.03, 2.75, 6.07], [8.4, 0.31, 1.43], [6.71, 8.74, 4.07], [4.97, 4.19, 5.64], [1.19, 1.28, 6.28], [4.76, 2.95, 7.81], [1.62, 8.49, 10.13], [0.67, 7.82, 1.82], [4.28, 9.95, 3.53], [3.18, 9.06, 6.15], [6.44, 0.69, 7.82], [5.43, 7.0, 0.29], [3.45, 6.09, 5.1], [8.73, 8.31, 2.23], [9.91, 10.52, 6.83], [9.67, 2.77, 5.9], [8.58, 0.33, 9.54], [4.98, 4.99, 9.25], [6.82, 6.56, 2.56], [1.92, 10.04, 1.47], [8.0, 8.82, 10.32], [2.44, 1.9, 8.66], [0.16, 1.39, 1.87], [1.87, 7.35, 7.64], [5.28, 1.31, 5.63], [3.95, 0.3, 7.42], [10.54, 1.55, 8.43], [2.66, 4.14, 9.74], [8.03, 9.18, 7.74], [0.53, 3.13, 10.28], [7.75, 0.5, 5.57], [10.57, 3.82, 2.03], [4.48, 2.92, 0.29], [10.65, 7.36, 4.09], [5.98, 6.36, 4.89], [8.06, 4.42, 2.39], [6.38, 0.57, 0.19], [10.11, 7.27, 10.57], [0.97, 3.49, 7.45], [7.05, 2.8, 6.43], [9.01, 8.97, 5.16], [1.93, 0.76, 3.43], [1.53, 10.08, 7.93], [0.57, 5.66, 8.73], [9.38, 5.26, 6.54], [6.36, 9.1, 1.61], [1.23, 5.54, 0.6], [0.94, 9.61, 5.33], [10.22, 8.99, 8.83], [10.17, 0.83, 4.5], [6.65, 4.99, 7.32], [4.08, 2.12, 3.65]], "Mo": [[5.6, 9.37, 9.27], [5.2, 4.54, 3.01], [4.71, 6.98, 7.19], [8.72, 2.52, 0.48], [9.09, 3.66, 8.52]], "P": [[4.85, 1.24, 9.33], [3.45, 8.76, 8.44], [2.26, 1.69, 0.53], [2.98, 4.09, 4.15], [8.47, 1.51, 7.57], [3.14, 0.46, 5.28], [6.4, 2.7, 4.11], [4.64, 8.09, 4.83], [1.68, 7.43, 5.45], [2.74, 7.25, 1.29], [8.39, 10.34, 3.52], [7.39, 5.04, 9.48]]}}, "density": {"method": "The volume that VASP's r²SCAN gave after the learned potential's quench.", "known_error": "Against 31 measured amorphous metals it was 3% high on average, and its root-mean-square error in a change was 9%.", "g_per_cm3": 7.5}}